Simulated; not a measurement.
{"material": "amorphous C₆₉H₃₁ at 1.960 g/cm³", "family": "covalent amorphous films", "design": {"base": "C", "second": "H", "second_percent": 31, "third": null, "third_percent": 0, "fourth": null, "fourth_percent": 0, "packing": 71}, "nominal_atomic_percent": {"C": 69.0, "H": 31.0}, "method": "One cell of this glass, which learned potentials quenched from the melt and DFT then relaxed. One cell's values scatter about the glass's. Springs hindered gas molecules from forming while it was hot, and where there is Si they also hinder any O from bonding to C or H. The density is an input. So fast a quench leaves far more dangling bonds than a real film has, and the composition may really crystallise or unmix. VASP then calculated the cells in r²SCAN+rVV10 at one k-point, without spin. A cell counts as relaxed if no force is over 0.15 eV/Å. A learned potential proposes how the ions follow a strain or a field, and directions in which it slides are pinned. That can leave one cell's modulus a fifth too high. The moduli are Voigt's averages, an upper bound. Neighbours are counted within 0.4 Å of the sum of their covalent radii but not across four-membered rings, and their means are over the atoms other than hydrogen. The mean bond length averages each kind of bond's median, and leaves out bonds to hydrogen. The formation energy is from the elements' crystals and molecules, whose runs had their own cutoff and k-meshes, with no correction. The electrons' responses are plain r²SCAN's. The spectrum is of independent electrons on a finer mesh, with the empty bands raised by HSE06's shift. The index is at 633 nm, from ε∞ in a finite field, with that spectrum's dispersion. A defect's absorption can pull a cell's index below √ε∞.", "check_against_measurements": {"summary": "Against measurements on deposited films, at their measured densities, this method's mean error, and its root-mean-square error in a change, were: Young's modulus 15% high and 31% (9 cases, and 4 with no value); index 31% high and 76% (10 cases, and 7 with no value); dielectric constant κ 4% low and 23% (13 cases, and 1 with no value). Over amorphous materials of all sorts, they were 1% high and 2% for 50 bond lengths, and 1% high and 13% for 53 coordination numbers. The index did no better than predicting no change. No formation energy or thermal conductivity was compared.", "properties": {"Young's modulus": {"bar": "missed, with an error in a change of 31%, against a bar of 22% and 143% for predicting no change", "least_change_taken_as_resolved": "37%"}, "dielectric constant κ": {"bar": "missed, with an error in a change of 23%, against a bar of 15% and 40% for predicting no change", "least_change_taken_as_resolved": "27%"}, "mean bond length": {"bar": "missed, with an error in a change of 2.7% among films, against a bar of 2% and 22% for predicting no change", "least_change_taken_as_resolved": "4%"}, "mean coordination number": {"bar": "missed, with an error in a change of 13% (15% among films), against a bar of 10% and 69% for predicting no change", "least_change_taken_as_resolved": "17%"}}, "failed": {"refractive index": "an error in a change of 76%, against a bar of 3.5% and 18% for predicting no change"}}, "atoms_in_the_cell": {"C": 89, "H": 40}, "density_g_per_cm3": 1.96, "youngs_modulus_gpa": 170.634, "mean_coordination": 3.281, "mean_bond_length_angstrom": 1.463, "formation_energy_ev_per_atom": 0.289, "pressure_gpa": 4.162, "bulk_modulus_gpa": 112.689, "shear_modulus_gpa": 68.383, "hse06_gap_between_levels_at_gamma_ev": 0.365, "failures": ["It gave no response to a field. Its gap in r²SCAN is under 0.25 eV, which is too narrow for a finite field."], "structure_from_the_learned_potential": {"cubic_cell_side_angstrom": 9.795, "positions_angstrom": {"C": [[6.874, 1.147, 7.488], [5.983, 6.492, 3.405], [1.372, 3.147, 8.936], [1.371, 9.027, 7.068], [1.611, 3.299, 3.424], [5.48, 0.762, 7.044], [0.576, 6.584, 6.487], [6.289, 7.252, 4.694], [8.721, 1.712, 8.995], [7.13, 1.8, 9.001], [0.8, 2.987, 0.493], [4.183, 8.624, 0.097], [0.225, 4.085, 5.654], [9.553, 1.858, 0.416], [5.097, 3.377, 1.516], [7.97, 7.12, 9.431], [4.69, 4.545, 4.053], [1.924, 6.333, 1.76], [8.094, 4.787, 2.548], [7.693, 5.854, 1.697], [4.111, 4.326, 1.816], [5.335, 9.664, 2.093], [5.525, 6.459, 5.797], [7.87, 3.601, 4.664], [1.328, 7.759, 6.27], [2.138, 1.541, 7.271], [0.49, 9.102, 2.888], [0.471, 9.661, 8.107], [9.283, 5.081, 0.003], [3.609, 4.936, 3.083], [3.039, 6.538, 2.83], [7.766, 7.303, 5.029], [6.193, 7.679, 1.238], [4.846, 0.632, 5.831], [9.308, 3.441, 4.563], [9.776, 5.149, 8.454], [8.721, 7.679, 3.952], [2.316, 6.704, 4.182], [0.14, 3.416, 3.35], [4.318, 3.341, 9.025], [8.329, 6.034, 0.455], [2.241, 7.774, 5.095], [9.014, 8.904, 3.512], [1.677, 5.533, 4.429], [0.741, 0.235, 1.961], [9.738, 4.113, 0.927], [9.514, 6.326, 7.677], [6.554, 0.781, 0.162], [3.97, 8.746, 3.689], [6.771, 3.247, 9.377], [7.774, 8.367, 6.026], [7.092, 3.093, 5.677], [2.34, 2.018, 3.479], [9.264, 4.057, 2.238], [4.874, 8.397, 1.418], [5.475, 5.054, 5.25], [7.653, 1.903, 6.404], [5.559, 2.218, 2.255], [2.298, 2.162, 8.515], [4.422, 8.009, 8.743], [7.96, 8.335, 7.329], [0.792, 4.015, 8.031], [1.246, 2.156, 6.444], [3.486, 2.088, 9.337], [8.535, 7.258, 8.138], [5.693, 3.581, 5.722], [2.336, 6.33, 0.298], [3.235, 8.759, 4.896], [5.422, 3.394, 0.111], [5.304, 2.125, 3.66], [6.098, 5.107, 3.885], [7.011, 8.065, 0.145], [3.509, 9.744, 5.868], [2.238, 4.48, 3.664], [9.472, 0.84, 1.276], [7.342, 4.452, 3.666], [6.645, 6.703, 2.103], [4.934, 9.666, 3.434], [6.957, 9.359, 9.385], [3.704, 7.92, 2.475], [4.077, 4.245, 8.068], [0.775, 3.449, 6.712], [5.486, 0.819, 4.416], [5.919, 0.981, 1.464], [2.458, 0.141, 6.819], [4.944, 3.18, 4.436], [0.529, 5.52, 5.393], [7.67, 9.602, 8.052], [9.013, 0.357, 8.35]], "H": [[4.894, 0.363, 7.856], [5.243, 7.321, 8.62], [3.4, 6.434, 0.167], [1.531, 2.736, 1.257], [2.848, 8.412, 1.994], [4.532, 6.862, 5.986], [1.138, 0.451, 8.727], [4.097, 1.211, 9.16], [3.032, 2.072, 4.31], [8.381, 9.772, 3.675], [7.493, 3.527, 0.345], [1.415, 5.409, 1.981], [8.561, 0.257, 1.252], [3.258, 4.179, 7.366], [8.029, 6.34, 5.463], [2.064, 5.399, 9.609], [0.95, 1.7, 5.515], [5.17, 3.335, 6.64], [6.925, 3.898, 8.51], [4.726, 5.106, 8.001], [6.564, 0.645, 4.473], [1.752, 0.427, 1.634], [1.176, 7.108, 1.912], [3.766, 8.157, 7.9], [8.632, 2.196, 6.761], [1.871, 7.14, 9.534], [7.412, 9.302, 5.638], [3.276, 2.11, 0.612], [9.495, 5.818, 4.756], [3.762, 4.828, 0.933], [1.662, 1.198, 3.644], [7.959, 1.197, 5.623], [2.947, 1.791, 2.601], [6.085, 6.499, 6.732], [1.294, 8.513, 3.281], [4.942, 6.671, 3.267], [3.315, 9.271, 0.16], [9.015, 2.507, 8.318], [5.931, 8.262, 4.638], [9.374, 6.91, 3.567]]}}, "structure_relaxed_by_dft": {"cubic_cell_side_angstrom": 9.795, "positions_angstrom": {"C": [[6.892, 1.147, 7.503], [5.976, 6.475, 3.406], [1.388, 3.145, 8.928], [1.38, 9.01, 7.075], [1.623, 3.299, 3.378], [5.494, 0.773, 7.053], [0.558, 6.574, 6.483], [6.267, 7.246, 4.699], [8.723, 1.718, 9.0], [7.135, 1.815, 8.998], [0.813, 2.986, 0.483], [4.152, 8.625, 0.09], [0.194, 4.081, 5.668], [9.557, 1.863, 0.412], [5.096, 3.384, 1.533], [7.972, 7.128, 9.43], [4.643, 4.54, 4.119], [1.914, 6.362, 1.732], [8.094, 4.781, 2.536], [7.702, 5.859, 1.697], [4.125, 4.332, 1.847], [5.317, 9.681, 2.081], [5.537, 6.448, 5.827], [7.877, 3.583, 4.652], [1.323, 7.761, 6.274], [2.174, 1.543, 7.247], [0.493, 9.094, 2.883], [0.481, 9.658, 8.116], [9.274, 5.073, 9.781], [3.587, 4.926, 3.115], [3.011, 6.548, 2.831], [7.744, 7.322, 5.033], [6.173, 7.677, 1.243], [4.856, 0.634, 5.842], [9.308, 3.406, 4.549], [9.763, 5.128, 8.447], [8.702, 7.69, 3.956], [2.273, 6.71, 4.17], [0.142, 3.382, 3.343], [4.313, 3.399, 9.038], [8.337, 6.04, 0.451], [2.236, 7.778, 5.111], [9.025, 8.92, 3.536], [1.616, 5.548, 4.393], [0.75, 0.253, 1.976], [9.732, 4.097, 0.92], [9.498, 6.31, 7.654], [6.56, 0.794, 0.165], [3.965, 8.754, 3.691], [6.775, 3.253, 9.36], [7.739, 8.39, 6.028], [7.11, 3.097, 5.699], [2.389, 2.032, 3.434], [9.258, 4.031, 2.224], [4.849, 8.403, 1.414], [5.476, 5.055, 5.264], [7.673, 1.889, 6.407], [5.594, 2.225, 2.278], [2.316, 2.144, 8.52], [4.4, 8.022, 8.732], [7.958, 8.347, 7.329], [0.816, 4.007, 8.018], [1.297, 2.157, 6.412], [3.494, 2.076, 9.347], [8.524, 7.247, 8.129], [5.7, 3.574, 5.754], [2.349, 6.267, 0.276], [3.246, 8.742, 4.92], [5.42, 3.441, 0.113], [5.371, 2.128, 3.667], [6.12, 5.1, 3.913], [7.005, 8.072, 0.15], [3.521, 9.74, 5.882], [2.216, 4.489, 3.64], [9.474, 0.863, 1.305], [7.344, 4.432, 3.658], [6.642, 6.703, 2.106], [4.914, 9.681, 3.431], [6.964, 9.369, 9.4], [3.69, 7.936, 2.468], [4.033, 4.28, 8.073], [0.817, 3.461, 6.69], [5.502, 0.815, 4.424], [5.935, 0.986, 1.465], [2.476, 0.131, 6.828], [4.966, 3.181, 4.471], [0.469, 5.514, 5.362], [7.688, 9.609, 8.057], [9.03, 0.37, 8.35]], "H": [[4.912, 0.363, 7.868], [5.228, 7.335, 8.605], [3.412, 6.418, 0.148], [1.538, 2.737, 1.258], [2.826, 8.419, 1.996], [4.553, 6.856, 6.067], [1.159, 0.421, 8.757], [4.141, 1.23, 9.145], [3.069, 2.096, 4.288], [8.426, 0.011, 3.752], [7.491, 3.54, 0.335], [1.32, 5.495, 1.975], [8.57, 0.265, 1.278], [3.217, 4.179, 7.368], [8.022, 6.366, 5.484], [2.132, 5.287, 9.663], [0.979, 1.688, 5.49], [5.167, 3.349, 6.674], [6.935, 3.914, 8.494], [4.642, 5.175, 7.997], [6.569, 0.567, 4.48], [1.758, 0.444, 1.625], [1.229, 7.204, 1.835], [3.739, 8.159, 7.886], [8.676, 2.144, 6.741], [1.848, 7.012, 9.447], [7.309, 9.3, 5.649], [3.3, 2.1, 0.626], [9.408, 5.802, 4.752], [3.819, 4.869, 0.964], [1.726, 1.197, 3.617], [7.914, 1.171, 5.618], [3.013, 1.799, 2.565], [6.142, 6.479, 6.738], [1.28, 8.461, 3.242], [4.936, 6.659, 3.241], [3.274, 9.268, 0.158], [9.013, 2.512, 8.32], [5.889, 8.253, 4.651], [9.345, 6.912, 3.561]]}}, "run_times": ["melt and quenches on learned NEPs in LAMMPS, and an anneal on PET-MAD-S 1.6, 6 runs (129 atoms): 4,487 to 7,180 s each on 4 vCPUs (AMD EPYC, Intel Xeon).", "r²SCAN+rVV10 relaxation in VASP, 6 runs (129 atoms): 248 to 2,047 s each on 16 vCPUs (AMD EPYC, Intel Xeon).", "a step, with no result, 4 runs: 52 to 72 s each on 16 vCPUs (AMD EPYC, Intel Xeon).", "r²SCAN+rVV10 elastic constants in VASP, 6 runs (129 atoms): 552 to 1,976 s each on 16 vCPUs (AMD EPYC, Intel Xeon).", "HSE06 levels in VASP, 4 runs (129 atoms): 66 to 571 s each on 16 vCPUs (AMD EPYC, Intel Xeon).", "r²SCAN optical spectrum in VASP, 4 runs (129 atoms): 319 to 388 s each on 16 vCPUs (AMD EPYC, Intel Xeon)."]}